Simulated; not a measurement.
{"formula": "Sr4Ga3", "space_group": "P-3", "property": "relaxed structure and formation energy", "method": {"name": "r²SCAN", "program": "dft", "known_error": "On alloys and other crystals with few anions or none in our tests, it missed measured formation enthalpies by 0.05 eV per atom and volumes by 1.5% on average. Its competing phases and elements may have used any of our builds. Put on one zero, their energies agreed within 0.13 meV per atom in nine of ten, but about one magnetic run in fifty ended in another state."}, "notes": ["A learned potential took the relaxation's first steps, and DFT finished it. No distortion of lower symmetry was looked for, except any that an order of spins or orbitals brings, so the crystal may be unstable against one.", "The hull is built from a list of measured and predicted phases of these elements, in the same method. Most of those were relaxed by a learned potential and then loosely by DFT, which in a few left the potential's cell as it was.", "The states at the Fermi level are averaged over about 0.1 eV.", "A label such as Sr1 counts that element's sites, in the structure's order.", "The formation energy is relative to fcc Sr (ferromagnetic in r²SCAN, unlike the real metal; the moments lower that metal by about 8 meV per Sr atom) and α-Ga.", "Our list of phases has no other structure of this formula, so none was compared."], "caution": "Some of these results are doubtful; see the notes after them.", "values": {"formation_energy_eV_per_atom": -0.37, "energy_above_hull_meV_per_atom": 72, "cohesive_energy_eV_per_atom": 2.61, "band_gap_eV": 0.0, "states_at_fermi_level_per_eV_per_atom": 0.97, "unenhanced_sommerfeld_coefficient_mJ_per_K2_per_mol_of_atoms": 2.3, "density_g_per_cm3": 3.9, "volume_Å3_per_atom": 34.01, "magnetic_order": "none", "kind_of_order_is_decided_in_this_method": false, "list_of_orders": [{"order": "parallel spins", "energy_meV_per_magnetic_atom": 0}, {"order": "no moments", "energy_meV_per_magnetic_atom": 14.8}], "dimensions_of_bonding": 3, "is_polar": false, "nearest_neighbours_Å": {"Ga–Ga": 2.62, "Sr–Ga": 3.3}, "neighbours": {"Sr1": "4 Ga (2 at 3.31, 1 at 3.41 and 1 at 3.63 Å) and 6 Sr at 3.94 to 4.13 Å", "Sr2": "7 Ga at 3.30 to 3.78 Å and 6 Sr at 4.09 to 4.13 Å", "Ga1": "6 Sr at 3.41 Å", "Ga2": "3 Ga at 2.62 Å and 6 Sr (3 at 3.30 and 3 at 3.32 Å)", "Ga3": "1 Ga at 2.62 Å and 8 Sr at 3.31 to 3.78 Å"}, "lowest_mixture_of_other_formulas": [{"formula": "Sr8Ga7", "space_group": "P2_13", "share_of_atoms": 0.918, "formation_energy_eV_per_atom": -0.481, "structure_is_from": "the Materials Project"}, {"formula": "Sr", "share_of_atoms": 0.082}], "energy_above_that_mixture_meV_per_atom": 72}, "structure": {"cell": {"a": 13.404, "c": 4.591}, "sites": [["Sr", "6g", 0.0258, 0.2516, 0.2475], ["Sr", "6g", 0.1352, 0.6152, 0.249], ["Ga", "1a", 0, 0, 0], ["Ga", "2d", "1/3", "2/3", 0.7467], ["Ga", "6g", 0.173, 0.449, 0.748]], "relaxed_in": "r²SCAN", "before_relaxation": {"source": "a calculated one from the Alexandria database", "space_group": "P-3", "cell": {"a": 13.695, "c": 4.425}, "sites": [["Sr", "6g", 0.0219, 0.2493, 0.2495], ["Sr", "6g", 0.1341, 0.6157, 0.2498], ["Ga", "1a", 0, 0, 0], ["Ga", "2d", "1/3", "2/3", 0.749], ["Ga", "6g", 0.1705, 0.4467, 0.7497]]}}, "notes_on_the_results": {"notes": ["The relaxed crystal is itself among the listed phases, one from Alexandria.", "The magnetic order is undecided, since the lowest states are too close to rank with confidence. One of them has a net moment of 0.4 μB per formula unit, and the values are for another.", "This is the lowest state found from two collinear starts. The list's distances and energies, per magnetic atom, are from rougher runs with fewer k-points, on the structure relaxed from parallel spins. With the two compared states relaxed and with the full k-points, this state lies 1.3 meV per magnetic atom below parallel spins. The atoms that count as magnetic here are 1/9 of the Ga."]}, "run_times": {"relaxation_and_ground_state": ["The learned potential PET-MAD, first guess at the structure, which DFT may not use (21 atoms): 15 s on 4 vCPUs (AMD EPYC).", "r²SCAN single point (21 atoms, 20 k-points, spin-polarised): 68 s on 4 vCPUs (Intel Xeon).", "r²SCAN single point, 5 runs (21 atoms): from 12 s (60 k-points, light settings) to 2.0 min (144 k-points, spin-polarised) on 16 vCPUs (Intel Xeon), summing to 3.8 min.", "r²SCAN relaxation, 2 runs (21 atoms, 4 steps): 28 s (144 k-points) and 80 s (81 k-points, spin-polarised) on 16 vCPUs (Intel Xeon).", "r²SCAN single point with band energies (21 atoms, 81 k-points, bands at 86 k-points): 50 s on 16 vCPUs (Intel Xeon).", "Together these used 1.8 vCPU-hours."]}}